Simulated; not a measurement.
{"formula": "Ru2HfSi", "space_group": "Fm-3m", "property": "point defect", "of": {"defect": "P on Si's site"}, "method": {"name": "HSE06 supercell at one k-point, with the atoms held where r²SCAN left them after a search in PBEsol, and corrected for its size", "program": "VASP 6.6.1, with our DFT code for the band gap and the permittivities, and pydefect 0.10.1 for the correction"}, "notes": ["Only the nearest neighbours are listed, so longer bonds may be left out.", "A shallow level's depth isn't the hybrid's own, since the model takes its mass and permittivity from the study in r²SCAN.", "The remaining notes are on the crystal's structure and ground state.", "In an intermetallic compound, boride, carbide or silicide of a transition metal, the gap in r²SCAN can be too wide as well as too narrow."], "caution": "Some of these results are doubtful; see the notes after them.", "structure": {"cell": {"a": 6.146}, "sites": [["Ru", "8c", 0.25, 0.25, 0.25], ["Hf", "4a", 0, 0, 0], ["Si", "4b", 0.5, 0.5, 0.5]], "relaxed_in": "r²SCAN", "starting_structure": "a calculated one from the Open Quantum Materials Database"}, "values": {"host_band_gap_eV": 0.84, "stable_charges": [1, 0], "transition_levels": [{"charges": "+1/0", "above_valence_band_eV": 0.84, "below_conduction_band_eV": 0.0, "kind": "shallow donor"}]}, "ground_state": {"method": "r²SCAN", "program": "our DFT code", "energy_above_hull_meV_per_atom": 0, "magnetic_order": "none"}, "notes_on_the_results": {"notes": ["Charges from +1 to −1 were calculated, in a supercell of 52 atoms whose images lie 9.7 Å apart. There, at one mean-value k-point, away from Γ, VASP relaxed ten defect structures with PBEsol, and then, with r²SCAN, the best at each charge that the defect held. A relaxation stops, often at its first step in the second functional, once it is predicted to gain under 4 meV more in the first or 8 meV in the second, and that gain is counted. One that runs out of steps may have up to 50 meV left. The size correction (after Kumagai and Oba) uses a static permittivity of 54. Across a direct gap of only 0.43 eV that permittivity may be too large, and so the correction too small.", "VASP then ran HSE06 on two of the defect's structures and on the perfect cell, with the atoms held. Those are the states that were stable in r²SCAN or might become so, and the hybrid hasn't tested any other charge. The valence-band top is the perfect cell's highest level, moved by r²SCAN's step from its k-point to the true top, and the gap of 0.8 eV is HSE06's by our DFT code. These values leave out spin–orbit coupling, which narrows the ground state's gap by 0.04 eV.", "As the Fermi level rises through the gap, the defect's charge goes from +1 to 0. (+1/0) is shallow: no deeper state of its electron was found, and a hydrogen-like model with a calculated band mass of 0.6 free-electron masses binds it by under 0.01 eV. No negative state was found to be stable in the gap.", "Counting from the valence-band top, the study from r²SCAN's energies, in the same gap, has (+1/0) shallow, under 0.01 eV from the conduction-band bottom by a hydrogen-like model.", "At a charge of +1, it has 8 Ru at 2.65 Å and 6 Hf at 3.08 Å, where Si had 8 Ru at 2.66 Å and 6 Hf at 3.07 Å.", "In HSE06 some of the charge is in a band at a charge of 0, so that state is left out.", "This method can miss carriers that trap themselves on low-spin Co in its oxides, so it may miss one on Ru here, and a shallow level may in truth be deep. At a charge of −1 the extra electrons spread widely from each of the search's usual starting structures that settled in PBEsol, whose conduction band lies too low. So four distorted starting structures were relaxed again at a k-point where that band lies 0.29 eV higher. None gave a settled structure with those electrons localised in the gap. A DX centre isn't ruled out.", "These further numbers aren't settled. A state at a charge of 0 isn't counted, since some of the charge is in a band. If it is counted, then by HSE06's own states, at +1 and 0, (+1/0) lies 0.04 eV inside the conduction band. The energy of so spread an electron depends on the cell. At its one k-point, the perfect crystal's lowest empty level lies 0.32 eV above the conduction-band bottom, and the electron gains up to 0.17 eV by exchange with itself."], "on_the_method": {"known_error": "Twenty donors' levels were 0.13 eV from measured ones on average, but the eight deeper than 0.1 eV were 0.3 off and the worst 1.2."}}, "run_times": {"this_property": ["Our DFT code, r²SCAN single point (4 atoms, 6×6×6 k-mesh): 5 s on 4 vCPUs (Intel Xeon).", "Our DFT code, HSE06 single point (4 atoms, 6×6×6 k-mesh): 8 s on 16 vCPUs (Intel Xeon).", "Our DFT code, r²SCAN single point with band energies (4 atoms, 7×7×7 k-mesh, bands at 4 k-points): 5 s on 4 vCPUs (Intel Xeon).", "Our DFT code, r²SCAN DFPT Γ-point phonons, permittivity and Born charges with their ground state (4 atoms, 9×9×9 k-mesh, 14×14×14 k-mesh for the density and further k-points of its own for the field's response): 35 s on 4 vCPUs (AMD EPYC).", "pydefect, finite-size charge corrections, 10 runs: 2 to 3 s each on 4 vCPUs (AMD EPYC), summing to 23 s.", "Its runs, timed or not, include those on the perfect crystal, and the semilocal search for the defect's structures."]}}